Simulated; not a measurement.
{"formula": "Ba3RhAg2", "space_group": "Pnma", "property": "orbital make-up of the electronic states", "method": {"name": "r²SCAN, with Löwdin's projections of the states", "program": "our DFT code", "known_error": "In our tests on 61 crystals, our DFT code and VASP agreed within 0.05 eV on a centre and 1 point on a share nine times in ten, but another choice of orbitals often changes a share by 10 to 60% of itself, and typically moves a centre by 0.1 eV, or by 0.3 for an early metal's d and 0.7 for a metal's p."}, "notes": ["Our DFT code projects the states on free atoms' orbitals, made orthogonal by Löwdin's method, and our own script averages over energy, so counts and shares are approximate.", "A shell's centre is the mean energy of the middle 80% of its filled states, over all its element's atoms, and its marks are the means around their 10% and 90% points. Its count includes its share of the bonds, so a formally empty shell has one too.", "Energies are from the Fermi level, and states are counted down to −12 eV, or −17 for Ba 5p. A shell may have gaps between its marks, so its centre is a mean and needn't be a level. Weight in a distant band can pull a mark far out, and the centre too.", "Densities of states are of both spins, and are converged to about 5%, except beside narrow peaks and in dips. Those at the Fermi level are averaged over about 0.1 eV, so beside a steep edge they take in its tail.", "The rest of the states lies in shells that aren't named, such as most elements' outer s, or in no orbital, as between the atoms. Most metals' empty p shells aren't projected on, so their neighbours' counts and shares take in part of that weight.", "The empty d shell of Ba is projected on for the shares, and not for the counts.", "The d shell of Ba is wide enough to take in part of the neighbours' states, so its weight at the Fermi level can be too high.", "These states are calculated without spin–orbit coupling, which would split Ba 5p."], "structure": {"cell": {"a": 13.41, "b": 4.638, "c": 13.176}, "sites": [["Ba", "4c", 0.0474, 0.25, 0.1314], ["Ba", "4c", 0.2365, 0.25, 0.7948], ["Ba", "4c", 0.3863, 0.25, 0.0488], ["Rh", "4c", 0.1259, 0.25, 0.3681], ["Ag", "4c", 0.2975, 0.25, 0.4893], ["Ag", "4c", 0.484, 0.25, 0.8131]], "relaxed_in": "r²SCAN", "starting_structure": "a calculated one from the Alexandria database"}, "values": {"filled_shells": {"Ba 5p": {"electrons_per_atom": 6.0, "centre_eV": -14.17, "lower_mark_eV": -14.5, "upper_mark_eV": -13.8}, "Rh 4d": {"electrons_per_atom": 9.0, "centre_eV": -1.49, "lower_mark_eV": -2.5, "upper_mark_eV": -1.0}, "Ag 4d": {"electrons_per_atom": 9.9, "centre_eV": -4.85, "lower_mark_eV": -5.0, "upper_mark_eV": -4.7}}, "states_at_the_fermi_level_per_eV_per_atom": 0.62, "mean_states_per_eV_per_atom_in_ranges_from_the_fermi_level": {"−1.5 to 0 eV": 0.93, "−0.3 to 0 eV": 0.51, "0 to 0.3 eV": 0.63, "0 to 1.5 eV": 0.96}, "shares_at_the_fermi_level_percent": {"Ba 5d": 56, "Rh 4d": 12, "Ag 4d": 2, "the rest": 31}, "states_at_the_fermi_level_per_eV_per_atom_of_its_element": {"Ba 5d": 0.69, "Rh 4d": 0.44, "Ag 4d": 0.034}}, "ground_state": {"method": "r²SCAN", "program": "our DFT code", "energy_above_hull_meV_per_atom": 17, "magnetic_order": "none"}, "notes_on_the_results": {"notes": ["Within 1.5 eV of the Fermi level the density of states, per eV and atom and averaged over about 0.1 eV, is highest (3.10) at −1.45 eV. It stays above half of that from −1.78 to −1.27 eV, which reaches beyond those 1.5 eV. Within 1.5 eV of the Fermi level it is lowest (0.23) at −0.40 eV."]}, "run_times": {"this_property": ["Our DFT code, r²SCAN single point with density of states, 2 runs (24 atoms, 72 k-points, 350-point k-mesh for the density of states): 1.9 to 2.6 min each on 16 vCPUs.", "Of these, the runs added for the analysis of the shells (methods run: r²SCAN) used 42 vCPU-minutes.", "Of these, the runs added for the analysis of the Fermi level (methods run: r²SCAN) used 30 vCPU-minutes.", "A calculation may also rest on runs that weren't added for it."]}}